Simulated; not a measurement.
{"formula": "LaCo3Zn2", "space_group": "P6/mmm", "property": "optical response and colour of a metal", "method": {"name": "r²SCAN", "program": "dft", "known_error": "In our tests on 21 metals, its reflectance near 633 nm missed the measured one by 4 percentage points in the median, but by 19 to 28 in copper, TiN and AuAl₂, and in an earlier test by 38 in VN."}, "notes": ["The spectrum is that of independent particles, without local fields or spin–orbit coupling. The free electrons' damping isn't calculated, but taken as 0.1 eV. The transitions between bands are smeared by 0.1 eV, and their lifetimes, which would smooth peaks and dips, are left out.", "A reflectance is a flat surface's at normal incidence, and the colour is that of its mirror reflection in daylight. They and ε are means over polarisations. The film is free-standing and has that mean ε, and the sunlight is AM1.5G. The sphere is far smaller than the wavelength, and a value for a range is a mean over photon energy.", "These are the figures of the magnetic order that is given, and can change much with that order. The plasma energy and colour can be far off if the moments are false. r²SCAN misplaces the f levels of La, so the transitions from or to them are unreliable.", "The lowest plasmon is taken as the first energy at which ε₁ rises through zero with an ε₂ under 2, or under 5 if that zero is sharp. The strongest peak of energy loss can lie far higher. Over 8 eV ε₁ often grazes zero, so the plasmon can be many eV wide, and another zero could have counted. Its energy hasn't been tested against measurement.", "The remaining notes are on the crystal's structure and ground state.", "r²SCAN puts the magnetic metals Cr, Fe and Co too low in energy beside many of their compounds, so one that has been made can seem unstable, most of all where that element is among its competing phases.", "r²SCAN can give a metal moments that are too large, or that the real one lacks, and can choose the wrong order."], "values": {"unscreened_plasma_energy_of_free_electrons_eV": 4.44, "least_unscreened_plasma_energy_over_polarisations_eV": 3.58, "polarisation_of_plasmon_and_onset": "along c", "lowest_plasmon_eV": 13.38, "interband_onset_eV": null, "reflectance_percent": {"450 nm": 52, "550 nm": 53, "633 nm": 52, "650 nm": 53}, "permittivity_at_633_nm": {"ε1": -0.1, "ε2": 17}, "interband_ε2": {"0.5 eV": 40, "0.75 eV": 40, "1 eV": 38, "1.25 eV": 25, "1.5 eV": 20, "2 eV": 17, "3 eV": 13, "5 eV": 6.8}, "plasmonic_quality_−ε1/ε2_at_633_nm": 0.01, "colour_CIELAB": {"L*": 78, "a*": -1, "b*": 1, "C*": 1}, "sunlight_absorbed_by_an_opaque_piece_percent": 41, "daylight_through_a_10_nm_film_percent": 26, "width_of_hyperbolic_range_eV": 0.0, "absorption_of_a_small_sphere_in_water_um2_per_um3": {"400 to 700 nm": 17, "700 to 1350 nm": 5.7}, "mean_interband_ε2_from_800_to_2500_nm": 33}, "structure": {"cell": {"a": 5.128, "c": 4.139}, "sites": [["La", "1a", 0, 0, 0], ["Co", "3g", 0.5, 0, 0.5], ["Zn", "2c", "1/3", "2/3", 0]], "relaxed_in": "r²SCAN", "starting_structure": "a calculated one from the Alexandria database"}, "ground_state": {"method": "r²SCAN", "program": "dft", "energy_above_hull_meV_per_atom": 99, "magnetic_order": "ferromagnetic"}, "notes_on_the_results": {"notes": ["The free electrons' plasma energy is 4.44 eV (3.6 across c and 5.8 along c). The plasmon is given for light polarised along c, where the crystal conducts best. That polarisation's ε₁ first rises through zero at 5.86 eV, but with an ε₂ of 4.1 that is too damped to count as a plasmon. With such a loss a zero counts only if its width is under a fifth of its energy, and this one's width is 3.24 eV. The lowest zero that is sharp, or has little loss, is the plasmon at 13.38 eV.", "For light polarised along c, the ε₂ of the transitions between bands is already over 1 at 0.3 eV, the lowest energy that is looked at, so no onset is given. A clear window, in which it stays under 1 just above the plasmon, is looked for only where the plasmon lies under 5 eV.", "At 633 nm, by axis, ε is 3.1 + 18i across c and −6.5 + 16i along c. Depending on the polarisation, it reflects 49% across c and 60% along c, a contrast of 11 points.", "The absorption of a small sphere of it in water has no strong, clear peak between 0.5 and 5 eV, but rises to 79 μm² per μm³ by 5 eV. The sphere's plasmon needs ε₁ near −3.5 and a small ε₂.", "From 1.28 eV to 2.88 eV, ε₁ is negative for one polarisation and positive for another, and that is the widest of several such stretches. But to count as hyperbolic it has to be larger in size than ε₂ in both, and no such range is 0.05 eV wide. Within that stretch it comes nearest at 2.12 eV, where ε is 3.4 + 18i across c and −7.1 + 15i along c."]}, "run_times": {"this_property": ["r²SCAN single point with independent-particle optics (6 atoms, 1,200 k-points, 102 bands, k·p interpolation between the k-points, spin-polarised): 93 s on 4 vCPUs (AMD EPYC)."]}}